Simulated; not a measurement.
{"formula": "CaBi2O3(TeO3)", "space_group": "R3", "property": "electric field gradients and quadrupole couplings", "method": {"name": "r²SCAN", "program": "dft", "known_error": "In our tests on 74 crystals, 83 quadrupole couplings of various elements lay typically 10% from the measured ones, and within 25% four times in five, though small ones can be far off."}, "notes": ["The gradients are for atoms at rest. Vzz is the tensor's principal value of largest size. A coupling is the size of eQVzz/h, for the isotope's tabulated quadrupole moment Q (Stone, IAEA, INDC(NDS)-0833, 2021, and for Bi arXiv:2503.19488). A site's number counts its element's sites in the structure's order. The gradients are calculated with harder PAW data than usual, which can change the gradients at elements other than Bi by about a tenth.", "Spin–orbit coupling is left out, which can move the gradients at and beside Bi and Te. In our tests it moved some heavy elements' by next to nothing, and Bi's in Bi₂Se₃ by over half.", "The remaining notes are on the crystal's structure and ground state.", "With spin–orbit coupling a gap in r²SCAN is usually too narrow, so it needn't be nearer the real one than the gap without."], "values": {"sites": {"Ca": {"Vzz_1e21_V_per_m2": 0.114, "asymmetry": 0.0, "isotope": "43Ca", "quadrupole_coupling_size_MHz": 0.112, "highest_NQR_line_MHz": 0.024}, "Bi1": {"Vzz_1e21_V_per_m2": -56.5, "asymmetry": 0.0, "Vzz_axis": "along c", "isotope": "209Bi", "quadrupole_coupling_size_MHz": 576, "highest_NQR_line_MHz": 96.0}, "Bi2": {"Vzz_1e21_V_per_m2": 17.6, "asymmetry": 0.0, "Vzz_axis": "along c", "isotope": "209Bi", "quadrupole_coupling_size_MHz": 180, "highest_NQR_line_MHz": 30.0}, "Te": {"Vzz_1e21_V_per_m2": -47.9, "asymmetry": 0.0}, "O1": {"Vzz_1e21_V_per_m2": 8.76, "asymmetry": 0.43, "isotope": "17O", "quadrupole_coupling_size_MHz": 5.43, "highest_NQR_line_MHz": 1.57}, "O2": {"Vzz_1e21_V_per_m2": 6.32, "asymmetry": 0.45, "isotope": "17O", "quadrupole_coupling_size_MHz": 3.92, "highest_NQR_line_MHz": 1.13}}}, "structure": {"cell": {"a": 6.134, "c": 14.572}, "sites": [["Ca", "3a", 0, 0, 0], ["Bi", "3a", 0, 0, 0.2179], ["Bi", "3a", 0, 0, 0.7398], ["Te", "3a", 0, 0, 0.5196], ["O", "9b", 0.0459, 0.7728, 0.6001], ["O", "9b", 0.0776, 0.3887, 0.7865]], "relaxed_in": "r²SCAN", "starting_structure": "a calculated one from the Alexandria database"}, "ground_state": {"method": "r²SCAN", "program": "dft", "energy_above_hull_meV_per_atom": 110, "magnetic_order": "none"}, "notes_on_the_results": {"notes": ["By Löwdin's projections, Bi1's p orbital along the axis of Vzz holds 0.69 electrons, and the two across it 0.53 each on average; Bi2's p orbital along the axis of Vzz holds 0.53 electrons, and the two across it 0.54 each on average. These counts move charge from anions to cations, so they compare only between sites with like neighbours, and to about 0.03 electron. In our tests an imbalance of under 0.2 electron followed the gradient poorly.", "The remaining notes are on the crystal's structure and ground state.", "Without spin–orbit coupling, a wide gap in r²SCAN of an oxide of Bi is typically within about 10% of the measured edge of absorption."]}, "run_times": {"this_property": ["r²SCAN single point with electric field gradients (10 atoms, 6×6×6 k-mesh, 800 eV cutoff): 30 s on 4 vCPUs (AMD EPYC).", "r²SCAN single point (10 atoms, 6×6×6 k-mesh): 16 s on 4 vCPUs (AMD EPYC).", "Together these used 3.1 vCPU-minutes."]}}